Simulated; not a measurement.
{"material": "amorphous SiO₂/largely crystalline HfO₂ with an oxide layer of 50% Gd and 50% Ho", "family": "dipole layers between amorphous silica and largely crystalline hafnia", "design": {"dopant": "Ho", "codopant": "Gd", "share": 50}, "added_cations_1e14_per_cm2": {"Gd": 3.63, "Ho": 3.63}, "method": "Learned potentials made this structure. NEP89 quenched the two films, and PET-MAD relaxed them, and then, with every mass set to 25 u, melted the middle of the stack at 5000 K, held it at 3200 K for 4.5 ps, cooled it to 1400 K in 9 ps and then to 100 K, and relaxed it. r²SCAN in VASP at 420 eV (PAW, Γ point, dipole correction) then relaxed it for up to 12 steps, towards 0.12 eV/Å. Atoms tagged 0 stayed where the potentials put them, and those tagged 2 moved as one body. A threshold shift is the vacuum step of a blank, which is the same stack with a layer of HfO₂, less this stack's. The learned potential is poor for open 4f shells, so it melted Y in place of Gd, and only the DFT relaxation tells the two apart. There Gd is trivalent, with its 4f electrons held in the core, so their levels are left out of the gap. The learned potential is poor for open 4f shells, so it melted Y in place of Ho, and only the DFT relaxation tells the two apart. There Ho is trivalent, with its 4f electrons held in the core, so their levels are left out of the gap. Our DFT code has no PAW file of Eu, Gd or Yb with 4f in the core, so VASP calculated these cells. The undoped ones are our DFT code's.", "check_against_measurements": "This method missed its check: for six elements, differences between mean shifts were 0.32 V off, where 0.25 was allowed and predicting no change gives 0.44. That supports a large change's direction, and not its size. The other quantities are unchecked. Measured with Gd alone, in other stacks: about −0.35 V from a cap of unknown dose, though +0.11 V without the gate's silicon overlayer (Caraveo-Frescas et al., Applied Physics Letters, 2012). No measured shift was compared for Ho.", "limits": "There is no silicon channel, gate metal or fixed charge, and the layer was put at the interface by hand. The potentials have no explicit long-range electrostatics. PET-MAD's energies favour large dipoles more than r²SCAN's do, so it probably exaggerates differences between layers. The slab's free faces can set its gap. The melt's height is fixed by an assumed volume for each oxide, which the added thickness mostly repeats.", "note": "This is one small glass. Its step scatters from glass to glass by 0.6 to 1.2 V, depending on the layer, so only the mean of many is a prediction. A state's shares are of its weight inside VASP's PAW spheres, and another division would give other shares.", "caution": "Some of these results are doubtful; see the notes after them.", "zero_of_the_shifts": "The blank only adds HfO₂ to HfO₂, which should shift nothing, yet its vacuum step lies 0.26 ± 0.05 V from that of the stack with no layer, for an unknown cause. So the zero of these shifts is unsure by about that much, and those from the blank were mostly more negative than the measured ones.", "threshold_shift_of_all_cells_V": {"mean": -0.358, "standard_error": 0.07, "cells": 127, "mean_from_the_stack_with_no_layer": -0.099}, "r2SCAN": {"vacuum_step_hafnia_less_silica_eV": -1.623, "slab_gap_eV": 3.907, "highest_filled_state_shares": {"O": 0.98, "Si": 0.0, "Hf": 0.0, "Gd": 0.0, "Ho": 0.02}, "lowest_empty_state_shares": {"O": 0.16, "Si": 0.0, "Hf": 0.83, "Gd": 0.0, "Ho": 0.01}, "threshold_shift_V": -0.037, "largest_force_left_eV_per_angstrom": 0.494, "dopants": {"Gd": {"effective_coordination_number": 5.12, "oxygen_bond_angstrom": 2.282, "share_of_its_oxygens_on_Si": 0.3, "share_of_its_oxygens_on_Hf": 0.8}, "Ho": {"effective_coordination_number": 5.8, "oxygen_bond_angstrom": 2.302, "share_of_its_oxygens_on_Si": 0.48, "share_of_its_oxygens_on_Hf": 0.61}}, "Si_O_Si_bridges": 42, "oxygens_on_one_Si": 12, "O_O_bonds": 0}, "structure_from_the_learned_potentials": {"cell_angstrom": [10.5, 10.5, 29.0], "elements": "O O O O O O Si O O O O Si O Si O O O O O O Si Si O O O Si O O Si Si O O Si O O O Si Si O O O Si O Si O Si O O O O O Si Si Si O O Si Si O Si O Si O Si O O O Si O O O Si O Hf Hf O O Hf O Hf Hf O O Hf O O Hf O O O O O Hf Hf Hf O O O O O O Hf O Hf O O O Hf O Hf O Hf Hf Hf O O Hf O O O O O O Hf O O O O O O O O Hf O O O Hf Hf O O Hf Hf O O Gd O Ho Gd Gd O Ho O Gd O Ho O O O O O O O Ho O", "tags": "01110010100100101010101110010100001011001011010001100111001001001101110112221122112222222111111122212222122211122111112121111222112112212122211111111111111111111111", "positions_angstrom": [[5.513, 0.102, 5.455], [9.594, 0.653, 9.719], [10.327, 6.404, 12.034], [6.137, 7.034, 10.243], [1.048, 9.253, 6.219], [4.401, 6.578, 8.344], [4.355, 3.62, 9.646], [0.268, 1.223, 5.414], [6.946, 2.252, 11.962], [9.171, 1.807, 7.4], [7.974, 6.078, 5.286], [6.85, 3.73, 12.657], [6.774, 4.021, 6.264], [9.333, 6.546, 8.028], [8.111, 10.47, 11.853], [2.059, 8.61, 8.533], [8.062, 7.353, 12.134], [5.366, 3.629, 8.346], [9.28, 6.572, 9.638], [2.837, 3.448, 8.906], [5.086, 7.713, 9.26], [8.251, 4.642, 6.065], [5.402, 3.849, 13.396], [6.85, 4.933, 11.573], [8.079, 4.033, 13.674], [6.03, 10.327, 8.469], [4.247, 4.987, 6.301], [6.387, 0.312, 9.964], [10.263, 1.562, 8.553], [2.426, 8.638, 10.069], [8.074, 7.434, 7.473], [4.642, 2.486, 6.047], [9.298, 1.867, 5.78], [9.106, 3.44, 5.343], [0.15, 0.43, 12.156], [2.879, 0.58, 5.954], [6.696, 0.689, 11.524], [1.574, 7.178, 15.763], [4.71, 0.629, 7.929], [7.489, 8.835, 5.359], [2.804, 0.274, 12.854], [4.408, 0.924, 6.339], [9.849, 8.79, 10.788], [1.7, 0.634, 11.733], [7.22, 0.104, 7.416], [1.404, 6.026, 11.691], [5.75, 8.758, 8.232], [9.016, 5.047, 7.454], [2.831, 7.26, 6.398], [1.89, 2.202, 11.238], [1.964, 10.093, 10.53], [1.318, 0.357, 6.335], [1.547, 7.996, 7.125], [1.623, 3.327, 10.013], [4.453, 5.038, 10.52], [1.389, 4.773, 10.671], [7.268, 7.373, 6.04], [4.265, 6.544, 6.722], [5.528, 0.138, 12.515], [5.257, 3.793, 6.733], [1.049, 0.831, 7.872], [5.587, 5.93, 11.312], [5.643, 7.14, 6.079], [7.098, 10.354, 5.804], [4.524, 2.506, 10.792], [4.055, 8.55, 10.241], [0.276, 7.023, 7.408], [9.539, 10.339, 11.118], [1.906, 7.4, 10.95], [0.269, 2.924, 9.244], [8.124, 0.929, 5.142], [9.254, 7.305, 11.093], [2.164, 5.715, 13.019], [0.498, 1.896, 23.427], [0.499, 7.151, 23.425], [5.751, 3.05, 23.849], [7.899, 7.991, 15.238], [3.994, 0.506, 19.63], [9.253, 8.301, 23.85], [9.25, 9.736, 22.321], [0.327, 8.858, 18.84], [9.224, 9.534, 20.044], [2.244, 8.299, 23.851], [7.498, 7.153, 23.43], [7.498, 0.647, 21.841], [3.998, 0.647, 21.839], [2.249, 4.485, 22.329], [5.749, 8.3, 23.858], [9.249, 5.859, 23.799], [5.68, 4.441, 20.272], [5.106, 6.151, 15.806], [1.722, 8.153, 17.126], [5.519, 1.982, 17.168], [3.32, 9.428, 16.427], [7.578, 0.137, 19.563], [4.259, 8.322, 18.171], [7.502, 3.373, 22.034], [3.999, 5.898, 21.843], [0.502, 5.89, 21.846], [5.427, 2.042, 19.353], [0.5, 3.364, 22.036], [3.998, 7.149, 23.43], [5.746, 0.609, 23.795], [2.248, 9.734, 22.32], [8.678, 1.786, 19.528], [0.499, 8.614, 22.027], [2.252, 5.857, 23.8], [5.75, 4.49, 22.324], [2.797, 7.87, 14.869], [3.514, 7.558, 19.975], [10.033, 6.926, 18.521], [5.748, 9.738, 22.326], [9.253, 4.488, 22.328], [5.34, 6.701, 17.57], [4.1, 5.874, 18.93], [9.452, 4.412, 20.198], [0.132, 0.499, 16.406], [5.711, 9.89, 20.214], [2.247, 3.046, 23.857], [4.898, 9.483, 15.168], [3.999, 3.372, 22.039], [0.925, 3.993, 18.293], [2.257, 4.602, 20.322], [3.937, 3.766, 19.516], [6.873, 0.299, 17.684], [9.248, 0.606, 23.794], [4.0, 8.621, 22.041], [0.498, 0.64, 21.842], [9.646, 9.188, 17.214], [0.665, 0.407, 18.395], [7.498, 5.899, 21.846], [1.65, 7.266, 19.75], [8.817, 7.153, 16.831], [9.249, 3.048, 23.854], [5.747, 5.858, 23.798], [8.772, 5.336, 15.997], [7.499, 1.903, 23.423], [0.53, 5.493, 19.563], [7.498, 8.621, 22.039], [2.248, 0.604, 23.792], [3.998, 1.899, 23.425], [2.022, 3.64, 16.431], [2.581, 9.544, 20.11], [6.253, 1.707, 15.378], [8.365, 3.109, 15.678], [4.944, 6.724, 12.6], [4.224, 8.869, 13.184], [7.173, 10.102, 15.557], [3.885, 5.348, 14.241], [8.918, 0.876, 15.438], [8.832, 6.336, 13.906], [0.337, 2.522, 16.197], [7.504, 3.636, 19.512], [3.834, 3.359, 17.501], [0.472, 2.154, 19.755], [4.004, 0.498, 17.581], [0.055, 7.187, 15.253], [6.988, 3.364, 17.427], [7.199, 7.024, 17.999], [1.865, 0.017, 15.67], [2.726, 2.047, 19.821], [3.034, 3.267, 14.742], [4.172, 2.085, 12.91], [2.076, 5.616, 16.035]]}, "structure_after_r2SCAN": {"cell_angstrom": [10.5, 10.5, 29.0], "elements": "O O O O O O Si O O O O Si O Si O O O O O O Si Si O O O Si O O Si Si O O Si O O O Si Si O O O Si O Si O Si O O O O O Si Si Si O O Si Si O Si O Si O Si O O O Si O O O Si O Hf Hf O O Hf O Hf Hf O O Hf O O Hf O O O O O Hf Hf Hf O O O O O O Hf O Hf O O O Hf O Hf O Hf Hf Hf O O Hf O O O O O O Hf O O O O O O O O Hf O O O Hf Hf O O Hf Hf O O Gd O Ho Gd Gd O Ho O Gd O Ho O O O O O O O Ho O", "tags": "01110010100100101010101110010100001011001011010001100111001001001101110112221122112222222111111122212222122211122111112121111222112112212122211111111111111111111111", "positions_angstrom": [[5.513, 0.102, 5.455], [9.674, 0.671, 9.769], [10.372, 6.413, 11.975], [6.26, 6.966, 10.099], [1.048, 9.253, 6.219], [4.401, 6.578, 8.344], [4.363, 3.523, 9.65], [0.268, 1.223, 5.414], [7.098, 2.136, 11.865], [9.171, 1.807, 7.4], [7.974, 6.078, 5.286], [7.082, 3.669, 12.44], [6.774, 4.021, 6.264], [9.333, 6.546, 8.028], [8.31, 10.401, 11.895], [2.059, 8.61, 8.533], [8.126, 7.38, 12.13], [5.366, 3.629, 8.346], [9.275, 6.585, 9.63], [2.837, 3.448, 8.906], [5.134, 7.687, 9.234], [8.251, 4.642, 6.065], [5.686, 3.822, 13.224], [7.034, 4.838, 11.313], [8.381, 3.999, 13.373], [6.03, 10.327, 8.469], [4.247, 4.987, 6.301], [6.527, 0.246, 9.932], [10.263, 1.562, 8.553], [2.48, 8.666, 10.052], [8.074, 7.434, 7.473], [4.642, 2.486, 6.047], [9.298, 1.867, 5.78], [9.106, 3.44, 5.343], [0.364, 0.363, 12.182], [2.879, 0.58, 5.954], [6.896, 0.563, 11.469], [1.856, 7.013, 15.423], [4.71, 0.629, 7.929], [7.489, 8.835, 5.359], [3.069, 0.325, 12.687], [4.408, 0.924, 6.339], [9.985, 8.775, 10.759], [1.887, 0.713, 11.669], [7.22, 0.104, 7.416], [1.438, 6.025, 11.602], [5.75, 8.758, 8.232], [9.016, 5.047, 7.454], [2.831, 7.26, 6.398], [1.817, 2.257, 11.145], [2.081, 10.153, 10.455], [1.318, 0.357, 6.335], [1.547, 7.996, 7.125], [1.585, 3.368, 9.944], [4.521, 4.967, 10.487], [1.349, 4.866, 10.491], [7.268, 7.373, 6.04], [4.265, 6.544, 6.722], [5.802, -0.118, 12.438], [5.257, 3.793, 6.733], [1.049, 0.831, 7.872], [5.745, 5.826, 11.141], [5.643, 7.14, 6.079], [7.098, 10.354, 5.804], [4.569, 2.424, 10.8], [4.122, 8.507, 10.265], [0.276, 7.023, 7.408], [9.74, 10.322, 11.14], [1.987, 7.452, 10.991], [0.235, 2.972, 9.163], [8.124, 0.929, 5.142], [9.305, 7.332, 11.061], [2.176, 5.569, 12.894], [0.988, 1.791, 22.889], [0.989, 7.046, 22.887], [6.241, 2.944, 23.311], [8.021, 7.72, 15.273], [4.424, 0.388, 19.144], [9.742, 8.195, 23.312], [9.739, 9.631, 21.783], [0.799, 8.766, 18.515], [9.645, 9.562, 19.578], [2.734, 8.193, 23.313], [7.988, 7.047, 22.892], [7.988, 0.541, 21.303], [4.488, 0.541, 21.3], [2.739, 4.38, 21.79], [6.239, 8.195, 23.32], [9.739, 5.753, 23.261], [6.173, 4.259, 19.763], [5.495, 5.867, 15.459], [2.093, 7.958, 16.793], [5.87, 1.811, 16.674], [3.65, 9.221, 16.09], [8.006, 0.202, 19.028], [4.737, 8.189, 17.725], [7.992, 3.268, 21.496], [4.489, 5.793, 21.305], [0.992, 5.784, 21.308], [5.799, 1.888, 18.819], [0.99, 3.258, 21.498], [4.488, 7.044, 22.892], [6.236, 0.503, 23.257], [2.738, 9.628, 21.782], [9.077, 1.839, 18.867], [0.988, 8.508, 21.489], [2.741, 5.751, 23.262], [6.24, 4.384, 21.786], [3.05, 7.665, 14.489], [4.043, 7.373, 19.482], [10.45, 6.849, 18.296], [6.238, 9.632, 21.788], [9.742, 4.382, 21.789], [5.905, 6.609, 17.08], [4.667, 5.75, 18.416], [9.974, 4.322, 19.722], [0.452, 0.263, 16.026], [6.191, 9.821, 19.698], [2.737, 2.94, 23.318], [5.166, 9.145, 14.786], [4.489, 3.266, 21.501], [1.336, 3.819, 17.903], [2.788, 4.525, 19.799], [4.425, 3.598, 19.038], [7.242, 0.198, 17.13], [9.738, 0.501, 23.256], [4.49, 8.515, 21.503], [0.988, 0.534, 21.304], [10.091, 9.004, 16.892], [1.093, 0.27, 17.977], [7.988, 5.794, 21.308], [2.182, 7.133, 19.316], [9.286, 6.961, 16.626], [9.739, 2.943, 23.316], [6.237, 5.753, 23.26], [9.319, 5.141, 15.769], [7.989, 1.797, 22.885], [1.052, 5.393, 19.143], [7.988, 8.515, 21.501], [2.737, 0.498, 23.254], [4.488, 1.793, 22.886], [2.36, 3.473, 16.088], [3.016, 9.414, 19.61], [6.152, 1.412, 14.769], [8.977, 2.951, 15.28], [5.128, 6.658, 12.41], [4.312, 8.735, 12.842], [7.369, 9.941, 14.885], [4.078, 5.255, 13.93], [9.224, 0.662, 15.078], [8.972, 6.198, 13.755], [0.716, 2.304, 15.845], [8.019, 3.945, 18.746], [4.204, 3.192, 17.052], [0.881, 2.038, 19.273], [4.35, 0.332, 17.109], [0.304, 7.085, 14.986], [7.365, 3.141, 16.777], [7.721, 6.246, 17.743], [2.161, -0.253, 15.297], [3.155, 1.925, 19.355], [3.32, 3.096, 14.413], [4.61, 1.902, 13.031], [2.334, 5.453, 15.739]]}, "notes_on_the_results": {"known_limit": "Where our DFT code holds a lanthanide's 4f shell in the core, it uses pslibrary's PAW files with an added f projector. That projector was set by agreement with VASP, so a repeat in VASP isn't wholly independent. "}, "run_times": ["melt and quench of 2 cells with the learned potential PET-MAD, 64 runs (164 atoms): 2,110 to 5,670 s each on 4 vCPUs (AMD EPYC, Intel Xeon).", "r²SCAN relaxation in VASP, 128 runs (164 atoms): 1,532 to 10,243 s each on 16 vCPUs (AMD EPYC, Intel Xeon).", "HSE06 single point in VASP, 4 runs (164 atoms): 1,679 to 2,540 s each on 16 vCPUs (AMD EPYC, Intel Xeon)."]}